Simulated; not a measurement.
{"formula": "Rb6HgS4", "space_group": "P6_3mc", "property": "effective masses", "method": {"name": "r²SCAN+rVV10 without spin–orbit coupling or phonons, as the bare bands' conductivity masses, averaged over each edge's carriers at 300 K", "program": "The DFT code and BoltzTraP2 26.3.1", "known_error": "We have no test on bands as narrow as its holes', whose masses depend strongly on the functional, and whose real carriers often hop as small polarons, while in our tests the electrons' masses of 12 semiconductors were 8% off HSE06's."}, "notes": ["A carrier's mass is the harmonic mean over directions.", "The distance to the next band is the least at one k-point, among the states within 0.1 eV of the edge.", "Spin–orbit coupling on its heavy atoms can change the masses markedly.", "The remaining notes are on the crystal's structure and ground state.", "The gap in r²SCAN+rVV10 is typically 20 to 30% too narrow, by our tests."], "structure": {"cell": {"a": 10.343, "c": 7.876}, "sites": [["Rb", "6c", 0.1488, 0.8512, 0], ["Rb", "6c", 0.4732, 0.5268, 0.3212], ["Hg", "2b", "1/3", "2/3", 0.6987], ["S", "2b", "1/3", "2/3", 0.0344], ["S", "6c", 0.1937, 0.8063, 0.5999]], "relaxed_in": "r²SCAN+rVV10", "starting_structure": "a calculated one from the Materials Project"}, "values": {"electron_mass_mₑ": 0.38, "electron_masses_by_direction_mₑ": {"in the ab plane": 0.36, "along c": 0.43}, "electron_density_of_states_mass_mₑ": 0.37, "effective_density_of_conduction_states_at_300_K_per_cm3": 5.6e+18, "conduction_bottom_at": "Γ", "distance_to_the_next_conduction_band_eV": 1.05, "hole_mass_mₑ": 6.7, "hole_masses_by_direction_mₑ": {"in the ab plane": 18, "along c": 3.0}, "hole_density_of_states_mass_mₑ": 6.5, "effective_density_of_valence_states_at_300_K_per_cm3": 4.1e+20, "valence_top_at": "Γ", "distance_to_the_next_valence_band_eV": 0.0}, "ground_state": {"method": "r²SCAN+rVV10", "program": "dft", "energy_above_hull_meV_per_atom": 0, "magnetic_order": "none"}, "run_times": {"this_property": ["r²SCAN+rVV10 single point with band energies, 5 runs (22 atoms, 3×3×3 k-mesh): from 16 s (bands at 16 k-points) to 1.9 min (bands at 320 k-points) on 16 vCPUs (AMD EPYC), summing to 4.6 min.", "r²SCAN+rVV10 single point with band energies (22 atoms, 3×3×3 k-mesh, bands at 1 k-point): 27 s on 4 vCPUs (AMD EPYC).", "BoltzTraP2, band interpolation and Boltzmann transport (22 atoms, 13 bands, 84 irreducible k-points): 4 s on 4 vCPUs (Intel Xeon).", "Together these used 75 vCPU-minutes."]}}